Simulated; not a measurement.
{"formula": "Pd5Cu2Ag", "space_group": "I4/mmm", "property": "optical response and colour of a metal", "method": {"name": "r²SCAN", "program": "dft", "known_error": "In our tests on 21 metals, its reflectance near 633 nm missed the measured one by 4 percentage points in the median, but by 19 to 28 in copper, TiN and AuAl₂, and in an earlier test by 38 in VN."}, "notes": ["The spectrum is that of independent particles, without local fields or spin–orbit coupling. The free electrons' damping isn't calculated, but taken as 0.1 eV. The transitions between bands are smeared by 0.1 eV, and their lifetimes, which would smooth peaks and dips, are left out.", "A reflectance is a flat surface's at normal incidence, and the colour is that of its mirror reflection in daylight. They and ε are means over polarisations. The film is free-standing and has that mean ε, and the sunlight is AM1.5G. The sphere is far smaller than the wavelength, and a value for a range is a mean over photon energy.", "r²SCAN puts the filled d bands of Cu too high, so any transitions from them begin too low, in a true metal by some tenths of an eV.", "The lowest plasmon is taken as the first energy at which ε₁ rises through zero with an ε₂ under 2, or under 5 if that zero is sharp."], "values": {"unscreened_plasma_energy_of_free_electrons_eV": 6.09, "least_unscreened_plasma_energy_over_polarisations_eV": 5.59, "polarisation_of_plasmon_and_onset": "across c", "lowest_plasmon_eV": null, "interband_onset_eV": null, "reflectance_percent": {"450 nm": 61, "550 nm": 64, "633 nm": 67, "650 nm": 67}, "permittivity_at_633_nm": {"ε1": -11, "ε2": 17}, "interband_ε2": {"0.5 eV": 53, "0.75 eV": 32, "1 eV": 30, "1.25 eV": 26, "1.5 eV": 21, "2 eV": 16, "3 eV": 8.9, "5 eV": 5.6}, "plasmonic_quality_−ε1/ε2_at_633_nm": 0.66, "colour_CIELAB": {"L*": 84, "a*": 1, "b*": 3, "C*": 3}, "sunlight_absorbed_by_an_opaque_piece_percent": 29, "daylight_through_a_10_nm_film_percent": 27, "width_of_hyperbolic_range_eV": 0.0, "absorption_of_a_small_sphere_in_water_um2_per_um3": {"400 to 700 nm": 20, "700 to 1350 nm": 4.2}, "mean_interband_ε2_from_800_to_2500_nm": 30}, "structure": {"cell": {"a": 5.426, "c": 7.82}, "sites": [["Pd", "2a", 0, 0, 0], ["Pd", "8f", 0.25, 0.25, 0.25], ["Cu", "4c", 0, 0.5, 0], ["Ag", "2b", 0, 0, 0.5]], "relaxed_in": "r²SCAN", "starting_structure": "a calculated one from the Alexandria database"}, "ground_state": {"method": "r²SCAN", "program": "dft", "energy_above_hull_meV_per_atom": 30, "magnetic_order": "none"}, "notes_on_the_results": {"notes": ["The free electrons' plasma energy is 6.09 eV (6.3 across c and 5.6 along c). The plasmon is given for light polarised across c, where the crystal conducts best. That polarisation's ε₁ first rises through zero at 7.38 eV, but with an ε₂ of 2.1 that is too damped to count as a plasmon. With such a loss a zero counts only if its width is under a fifth of its energy, and this one's width is 3.95 eV. That polarisation has no plasmon up to 24 eV.", "For light polarised across c, the ε₂ of the transitions between bands is already over 1 at 0.3 eV, the lowest energy that is looked at, so no onset is given.", "At 633 nm, depending on the polarisation, it reflects 67% across c and 65% along c, a contrast of 2 points.", "The absorption of a small sphere of it in water has no strong, clear peak between 0.5 and 5 eV, but rises to 89 μm² per μm³ by 5 eV. The sphere's plasmon needs ε₁ near −3.5 and a small ε₂.", "From 7.38 eV to 7.46 eV, ε₁ is negative for one polarisation and positive for another. But to count as hyperbolic it has to be larger in size than ε₂ in both, and no such range is 0.05 eV wide. Within that stretch it comes nearest at 7.42 eV, where ε is 0.05 + 2.1i across c and −0.04 + 2.2i along c."]}, "run_times": {"this_property": ["r²SCAN single point with independent-particle optics (8 atoms, 8×8×8 k-mesh, 137 bands, k·p interpolation between the k-points): 1.7 min on 4 vCPUs (AMD EPYC)."]}}